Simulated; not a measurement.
{"formula": "YCo3B2", "space_group": "P6/mmm", "property": "the elastic constants, and the bulk, shear and Young's moduli, in HSE06+D3", "method": {"name": "small strains in HSE06, starting from the crystal as relaxed in HSE06+D3", "program": "dft", "run_in": "HSE06+D3", "in_general": "The crystal is relaxed in HSE06, with D3 dispersion if its ground state is in HSE06+D3 or has layers, chains or molecules, and strained slightly along each independent direction, in its magnetic order. Each cell's atoms are relaxed on a coarse k-mesh, and r²SCAN's change of stress on a fine one corrects for that, except in magnetic, correlated or nearly gapless insulators. The moduli are Hill's means at 0 K. The DFT code relaxes the crystal and each strained cell's atoms, and gives the stresses. Our own scripts combine them and fit the constants.", "caveats": ["Those differ slightly, which adds to the error of any difference between the runs, and can by itself fail a check."]}, "caution": "Some of these results are doubtful; see the notes after them.", "values": {"bulk_modulus_in_HSE06+D3_in_GPa": null, "shear_modulus_in_HSE06+D3_in_GPa": null, "Young's_modulus_in_HSE06+D3_in_GPa": null}, "structure": {"cell": {"a": 5.015, "c": 2.902}, "sites": [["Y", "1a", 0, 0, 0], ["Co", "3g", 0.5, 0, 0.5], ["B", "2c", "1/3", "2/3", 0]], "relaxed_in": "HSE06+D3", "starting_structure": "a measured one from the Crystallography Open Database"}, "notes_on_the_results": {"notes": ["There are no reliable elastic constants in HSE06+D3. A strained cell lies 7.0 meV per atom lower than it would if its stress were linear in the strain, so the stresses give no reliable elastic constants. That can happen where a strain lets an open shell's orbitals or spins settle into another state, or where the crystal is near an instability.", "A linear fit to the stresses all the same gives, in GPa, C₁₁ = 360, C₁₂ = 78.7, C₁₃ = 77.2, C₃₃ = 336, C₄₄ = 165 (atoms relaxed under strains of about 2%, x along a and y in the plane of a and b, averaged over magnetic domains). Hill's mean of those gives a bulk modulus of 169 GPa and a shear modulus of 148 GPa. These numbers may be far off, and don't count as results."]}, "run_times": {"this_calculation": ["r²SCAN+rVV10 relaxation in a fixed cell for the elastic constants, 14 runs (12 atoms, 1,680 k-points, spin-polarised): from 5.8 min (5 steps) to 33 min (6 steps) on 16 vCPUs, summing to 3.5 h.", "HSE06+D3 relaxation in a fixed cell for the elastic constants, 7 runs (12 atoms, 48 k-points, spin-polarised): from 10 min (5 steps) to 45 min (7 steps) on 16 vCPUs, summing to 2.1 h.", "r²SCAN+rVV10 single point for the elastic constants, 26 runs (12 atoms, spin-polarised): from 9 s (48 k-points) to 21 s (72 k-points) on 4 vCPUs (AMD EPYC), summing to 6.2 min.", "r²SCAN+rVV10 single point for the elastic constants, 14 runs (12 atoms, 1,680 k-points, spin-polarised): 57 s to 6.0 min each on 16 vCPUs, summing to 44 min.", "HSE06+D3 single point for the elastic constants, 6 runs (12 atoms, 72 k-points, spin-polarised): 7.2 to 31 min each on 16 vCPUs, summing to 95 min.", "Together these used 127 vCPU-hours."]}}